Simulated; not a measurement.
{"formula": "PtAg4", "space_group": "R-3m", "property": "relaxed structure and formation energy", "method": {"name": "r²SCAN", "program": "dft", "known_error": "On alloys and other crystals with few anions or none in our tests, it missed measured formation enthalpies by 0.05 eV per atom and volumes by 1.5% on average. Its competing phases and elements may have used any of our builds. Put on one zero, their energies agreed within 0.13 meV per atom in nine of ten, but about one magnetic run in fifty ended in another state."}, "notes": ["A learned potential took the relaxation's first steps, and DFT finished it. No distortion of lower symmetry was looked for, except any that an order of spins or orbitals brings, so the crystal may be unstable against one.", "The values with spin–orbit coupling rest on a further run, with no atom moved. All the others leave it out.", "The hull is built from a list of measured and predicted phases of these elements, in the same method. Most of those were relaxed by a learned potential and then loosely by DFT, which in a few left the potential's cell as it was.", "In our tests the cohesive energies of 22 transition metals missed by 0.4 eV per atom on average, and a compound carries its elements' errors in proportion.", "The states at the Fermi level are averaged over about 0.1 eV.", "A label such as Ag1 counts that element's sites, in the structure's order.", "The formation energy is relative to fcc Pt and fcc Ag.", "Our list of phases has no other structure of this formula, so none was compared."], "structure": {"cell": {"a": 2.847, "c": 35.611}, "sites": [["Pt", "3a", 0, 0, 0], ["Ag", "6c", 0, 0, 0.2006], ["Ag", "6c", 0, 0, 0.399]], "relaxed_in": "r²SCAN", "before_relaxation": {"source": "a calculated one from the Alexandria database", "space_group": "R-3m", "cell": {"a": 2.878, "c": 36.058}, "sites": [["Pt", "3a", 0, 0, 0], ["Ag", "6c", 0, 0, 0.2005], ["Ag", "6c", 0, 0, 0.399]]}}, "values": {"formation_energy_eV_per_atom": -0.031, "energy_above_hull_meV_per_atom": 7, "cohesive_energy_eV_per_atom": 3.46, "band_gap_eV": 0.0, "states_at_fermi_level_per_eV_per_atom": 0.31, "unenhanced_sommerfeld_coefficient_mJ_per_K2_per_mol_of_atoms": 0.73, "density_g_per_cm3": 12.49, "volume_Å3_per_atom": 16.67, "magnetic_order": "none", "formation_energy_with_spin_orbit_eV_per_atom": -0.024, "band_gap_with_spin_orbit_eV": 0.0, "states_at_fermi_level_with_spin_orbit_per_eV_per_atom": 0.32, "dimensions_of_bonding": 3, "is_polar": false, "nearest_neighbours_Å": {"Ag–Ag": 2.85, "Pt–Pt": 2.85}, "neighbours": {"Pt": "6 Pt at 2.85 Å and 6 Ag at 2.86 Å [cuboctahedron]", "Ag1": "12 Ag (6 at 2.85, 3 at 2.90 and 3 at 2.92 Å) [cuboctahedron]", "Ag2": "9 Ag (6 at 2.85 and 3 at 2.90 Å) and 3 Pt at 2.86 Å [cuboctahedron]"}, "lowest_mixture_of_other_formulas": [{"formula": "PtAg7", "space_group": "Fm-3m", "share_of_atoms": 0.64, "formation_energy_eV_per_atom": -0.026, "structure_is_from": "Alexandria"}, {"formula": "PtAg2", "space_group": "P-3m1", "share_of_atoms": 0.36, "formation_energy_eV_per_atom": -0.057, "structure_is_from": "Alexandria"}], "energy_above_that_mixture_meV_per_atom": 7}, "notes_on_the_results": {"notes": ["The relaxed crystal is itself among the listed phases, one from Alexandria.", "No lower state came from starting with parallel or opposed spins. The first, coarse run had moments, which died in the relaxation."]}, "run_times": {"relaxation_and_ground_state": ["The learned potential PET-MAD, first guess at the structure, which DFT may not use (5 atoms): 10 s on 4 vCPUs (Intel Xeon).", "r²SCAN single point, 10 runs: from 5 s (5 atoms, 400 k-points, light settings) to 33 s (10 atoms, 256 k-points, spin-polarised, light settings) on 4 vCPUs, summing to 2.2 min.", "r²SCAN relaxation, 3 runs (5 atoms): from 18 s (1,323 k-points, 4 steps) to 98 s (675 k-points, spin-polarised, 5 steps) on 4 vCPUs, summing to 2.2 min.", "r²SCAN single point with band energies (5 atoms, 675 k-points, bands at 280 k-points): 11 s on 4 vCPUs (AMD EPYC 9R45).", "r²SCAN single point with density of states (5 atoms, 200 k-points, 1,600-point k-mesh for the density of states): 6 s on 4 vCPUs (Intel Xeon 6975P-C).", "r²SCAN+SOC single point with density of states (5 atoms, 200 k-points, 1,600-point k-mesh for the density of states): 16 s on 4 vCPUs (AMD EPYC 9R45).", "Together these used 21 vCPU-minutes."]}}